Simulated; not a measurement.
{"formula": "La2C2F", "space_group": "C2/c", "property": "electric field gradients and quadrupole couplings", "method": {"name": "r²SCAN", "program": "dft", "known_error": "In our tests on 74 crystals, 83 quadrupole couplings of various elements lay typically 10% from the measured ones, and within 25% four times in five, though small ones can be far off."}, "notes": ["The gradients are for atoms at rest. Vzz is the tensor's principal value of largest size. A coupling is the size of eQVzz/h, for the isotope's tabulated quadrupole moment Q (Stone, IAEA, INDC(NDS)-0833, 2021)."], "caution": "Some of these results are doubtful; see the notes after them.", "values": {"sites": {"La": {"Vzz_1e21_V_per_m2": 10.8, "asymmetry": 0.72, "Vzz_axis": "at 82° to its shortest bond (to C)", "isotope": "139La", "quadrupole_coupling_size_MHz": 54.0, "highest_NQR_line_MHz": 10.9}, "C": {"Vzz_1e21_V_per_m2": -3.54, "asymmetry": 0.49}, "F": {"Vzz_1e21_V_per_m2": -1.6, "asymmetry": 0.53}}}, "structure": {"cell": {"a": 13.731, "b": 4.371, "c": 6.727, "beta": 107.55}, "sites": [["La", "8f", 0.1398, 0.1818, 0.1149], ["C", "8f", 0.222, 0.3719, 0.5151], ["F", "4e", 0, 0.909, 0.25]], "relaxed_in": "r²SCAN", "starting_structure": "a calculated one, made by putting other elements into a structure from the Materials Project or the Crystallography Open Database and relaxing it with the learned potential PET-OMat"}, "ground_state": {"method": "r²SCAN", "program": "dft", "energy_above_hull_meV_per_atom": 3, "magnetic_order": "none"}, "notes_on_the_results": {"notes": ["At C and F, a coarser mesh of k-points may change the gradient by up to a quarter, or by 0.04 × 10²¹ V/m² where it is small."]}, "run_times": {"this_property": ["r²SCAN single point with electric field gradients, 2 runs (10 atoms): 15 s (1,024 k-points) and 28 s (2,100 k-points) on 16 vCPUs."]}}